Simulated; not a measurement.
{"material": "amorphous Hf₇₃Zr₂₀La₇ oxide", "family": "amorphous high-κ oxides", "design": {"base": "Hf", "second": "Zr", "second_percent": 20, "third": "La", "third_percent": 7, "fourth": null, "fourth_percent": 0, "nitrogen": 0}, "nominal_atomic_percent": {"Hf": 24.62, "La": 2.36, "O": 66.27, "Zr": 6.75}, "method": "The learned potential PET-MAD-S 1.6 cooled 6 melts of about 101 atoms (starting temperature 4200 to 4500 K) at 92 to 290 K/ps, with its pressure corrected to DFT's, to 45% of their starting temperature, and then to 300 K in a few ps. r²SCAN+rVV10 then relaxed each glass's atoms and volume at 0 K. Springs kept the hot anions from pairing. So fast a quench leaves more disorder than a real glass has, and the composition may really crystallise or unmix. VASP then calculated the cells in r²SCAN+rVV10 at one k-point, without spin. A cell counts as relaxed if no force is over 0.15 eV/Å. A learned potential proposes how the ions follow a strain or a field, and directions in which it slides are pinned. That can leave one cell's modulus a fifth too high. The moduli are Voigt's averages, an upper bound. Neighbours are counted within 1.32 times the cation's usual distance to its three nearest anions, and their means are over the cations. The mean bond length averages each kind of bond's median. The formation energy is from the elements' crystals and molecules, whose runs had their own cutoff and k-meshes, with no correction. The electrons' responses are plain r²SCAN's. The spectrum is of independent electrons on a finer mesh, with the empty bands raised by HSE06's shift. Tauc's line is fitted where α is 30,000 to 200,000 per cm, and no gap is given where it ends well below the cells' lowest transitions. The index is at 633 nm, from ε∞ in a finite field, with that spectrum's dispersion.", "check_against_measurements": {"summary": "Against measurements on dense films and bulk glasses of oxides and oxynitrides, this method's mean error, and its root-mean-square error in a change, were: density 1% low and 5% (45 cases); Young's modulus 18% low and 21% (29 cases); index 1% high and 3% (34 cases); dielectric constant κ 3% low and 37% (76 cases); Tauc gap 13% low and 23% (31 cases, and 1 with no value). Over amorphous materials of all sorts, they were 1% high and 2% for 50 bond lengths, and 1% high and 13% for 53 coordination numbers. No formation energy or thermal conductivity was compared.", "properties": {"density": {"bar": "met", "least_change_taken_as_resolved": "12%"}, "Young's modulus": {"bar": "missed, with an error in a change of 21% (23% among films), against a bar of 11% and 64% for predicting no change", "least_change_taken_as_resolved": "26%"}, "refractive index": {"bar": "missed, with an error in a change of 4.1% among films, against a bar of 3.5% and 19% for predicting no change", "least_change_taken_as_resolved": "7%"}, "dielectric constant κ": {"bar": "missed, with an error in a change of 37% (45% among films), against a bar of 15% and 90% for predicting no change", "least_change_taken_as_resolved": "57%"}, "Tauc gap": {"bar": "missed, with an error in a change of 23%, against a bar of 9% and 39% for predicting no change", "least_change_taken_as_resolved": "26%"}, "mean bond length": {"bar": "missed, with an error in a change of 2.7% among films, against a bar of 2% and 22% for predicting no change", "least_change_taken_as_resolved": "4%"}, "mean coordination number": {"bar": "missed, with an error in a change of 13% (15% among films), against a bar of 10% and 69% for predicting no change", "least_change_taken_as_resolved": "17%"}}}, "density_g_per_cm3": {"mean": 8.306, "standard_error": 0.107, "cells": 6}, "youngs_modulus_gpa": {"mean": 139.977, "standard_error": 5.98, "cells": 6}, "refractive_index": {"mean": 2.081, "standard_error": 0.007, "cells": 4}, "static_dielectric_constant": {"mean": 20.097, "standard_error": 0.425, "cells": 4}, "tauc_gap_ev": {"mean": 5.359, "standard_error": 0.036, "cells": 4}, "mean_coordination": {"mean": 6.397, "standard_error": 0.068, "cells": 6}, "mean_bond_length_angstrom": {"mean": 2.143, "standard_error": 0.005, "cells": 6}, "formation_energy_ev_per_atom": {"mean": -3.721, "standard_error": 0.01, "cells": 6}, "reuss_lower_bound_on_youngs_modulus_gpa": 130.031, "neighbours": {"Hf": {"O": {"number": 6.295, "median_distance_angstrom": 2.104}}, "La": {"O": {"number": 7.357, "median_distance_angstrom": 2.512}}, "O": {"Hf": {"number": 2.339, "median_distance_angstrom": 2.104}, "La": {"number": 0.257, "median_distance_angstrom": 2.512}, "Zr": {"number": 0.658, "median_distance_angstrom": 2.135}}, "Zr": {"O": {"number": 6.439, "median_distance_angstrom": 2.135}}}, "spectrum": {"note": "Near and below the gap it includes the defect states that so fast a quench leaves.", "photon_energy_ev": [4.4, 4.9, 5.4, 5.9, 6.4, 6.9, 7.4, 7.9, 8.4], "epsilon_2": [0.0, 0.0, 0.035, 0.414, 1.391, 2.9, 4.257, 5.168, 5.455]}, "notes_on_the_results": {"remarks": ["1 of the 6 melts showed Bragg peaks at first, and ended amorphous only when cooled again, faster.", "HSE06's highest filled and lowest empty levels at Γ, which may be a defect's, lie 5.08, 5.41, 5.25, 5.49 eV apart in the cells. It puts the six levels on each side of the gap 1.13 eV further apart, on average, than r²SCAN does.", "Tauc's line is fitted to the cells' mean r²SCAN spectrum of independent electrons, raised by that much, where α is 30,000 to 200,000 cm⁻¹. α first reaches 10,000 cm⁻¹ at 5.55 eV and 100,000 cm⁻¹ at 6.15 eV.", "The cells' own indices are 2.090, 2.096, 2.065, 2.073, and those cells' mean density is 8.166 g/cm³."]}, "run_times": ["melt and quench on the learned potential PET-MAD-S 1.6 (with VASP's single points, to correct its pressure), 6 runs (100 to 101 atoms): 5,887 to 10,262 s each on 4 vCPUs (AMD EPYC).", "r²SCAN+rVV10 relaxation in VASP, 6 runs (100 to 101 atoms): 526 to 3,192 s each on 16 vCPUs (AMD EPYC).", "r²SCAN response to a field in VASP, 4 runs (100 to 101 atoms): 1,497 to 3,892 s each on 16 vCPUs (AMD EPYC, Intel Xeon).", "r²SCAN+rVV10 force constants in VASP, 4 runs (100 to 101 atoms): 859 to 1,327 s each on 16 vCPUs (AMD EPYC, Intel Xeon).", "r²SCAN+rVV10 elastic constants in VASP, 6 runs (100 to 101 atoms): 915 to 2,142 s each on 16 vCPUs (AMD EPYC).", "HSE06 levels in VASP, 4 runs (100 to 101 atoms): 380 to 480 s each on 16 vCPUs (AMD EPYC).", "r²SCAN optical spectrum in VASP, 4 runs (100 to 101 atoms): 796 to 1,378 s each on 16 vCPUs (AMD EPYC, Intel Xeon)."]}